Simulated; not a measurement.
{"formula": "In2GaCrCl6", "space_group": "R-3", "property": "refractive index and optical absorption", "method": {"name": "r²SCAN+U+rVV10 by independent particles, moved to HSE06's gap, without excitons, local fields, phonons or spin–orbit coupling", "program": "dft", "known_error": "We have no test on magnets, and in our tests on 54 other crystals with direct gaps over 1.2 eV, it missed the refractive index measured below the gap by 3% on average."}, "notes": ["In a magnet one shift for all transitions is crude, and those within an ion's own shell, which colour many such crystals, are missing.", "Spin–orbit coupling, which is left out, may change the gap and this spectrum.", "The onsets share the error of HSE06's gap. In our tests on 44 magnetic insulators of 3d metals, HSE06 missed the measured gap, mostly an edge of absorption, by 0.7 eV on average, and was usually too wide.", "The remaining notes are on the crystal's structure and ground state.", "In our tests on five chlorides and bromides, the gap in r²SCAN with a U was up to 1.5 eV too narrow.", "r²SCAN+U+rVV10 can choose the wrong magnetic order, or give one to a crystal that really has none."], "caution": "Some of these results are doubtful; see the notes after them.", "values": {"refractive_index_at_long_wavelengths": 2.2, "electronic_permittivity": 4.82, "refractive_index_at_589_nm": 2.35, "birefringence_at_long_wavelengths": 0.004, "birefringence_at_589_nm": 0.008, "abbe_number": null, "onset_of_direct_absorption_at_1_per_μm_eV": 2.82, "onset_above_band_gap_eV": 0.31, "onset_of_direct_absorption_at_10_per_μm_eV": 3.04, "direct_absorption_at_589_nm_per_μm": 0, "efficiency_of_an_ideal_solar_cell_0.5_μm_thick_by_direct_absorption_percent": 7.0}, "structure": {"cell": {"a": 7.622, "c": 15.493}, "sites": [["In", "6c", 0, 0, 0.2529], ["Ga", "3a", 0, 0, 0], ["Cr", "3b", 0, 0, 0.5], ["Cl", "18f", 0.0578, 0.4494, 0.2553]], "relaxed_in": "r²SCAN+U+rVV10 (U = 1 eV on Cr)", "starting_structure": "a calculated one from the Alexandria database"}, "ground_state": {"method": "r²SCAN+U+rVV10", "program": "dft", "energy_above_hull_meV_per_atom": 78, "magnetic_order": "antiferromagnetic"}, "notes_on_the_results": {"notes": ["Every transition is moved up by 0.81 eV, which makes the least direct gap 2.53 eV, as in HSE06. The band gap in HSE06 is 2.50 eV, and without phonons nothing is absorbed between the two.", "The transition across r²SCAN+U+rVV10's least direct gap is forbidden or nearly so: its Kane energy 2|p|²/m is under 0.01 eV. The first transition at that point whose mean Kane energy is 1 eV or more lies 0.71 eV higher.", "Some polarisation reaches 1 per μm at 2.80 eV, and at 2.90 eV all of them do, a spread of 0.10 eV. By axis, it is first reached at 2.80 eV across c and 2.90 eV along c.", "Up to 10 eV, the mean ε₂, smoothed by 0.1 eV, has peaks of 4.2 at 3.3 eV, 5.5 at 4.6 eV and 7.7 at 6.2 eV.", "The mean index rises by 0.1749 from 656 to 486 nm, for an Abbe number of 7.7, which doesn't count, since the crystal absorbs at or near those wavelengths.", "Sunlight (AM1.5G) offers 6.2 mA/cm² above the band gap of 2.50 eV, of which a film 500 nm thick on a mirror, with no reflection at its front, absorbs 3.5. With only the radiative loss of a perfect absorber with that gap, a film's efficiency would be 7.0%.", "The order of its spins splits polarisations that the given structure makes alike, so the spread of the onsets is unsure, and the birefringence may owe something to that order."]}, "run_times": {"this_property": ["HSE06 single point with band energies (20 atoms, 18 k-points, bands at 6 k-points, spin-polarised): 57 s on 32 vCPUs (Intel Xeon).", "r²SCAN+U+rVV10 single point with independent-particle optics (20 atoms, 108 k-points, 199 bands, k·p interpolation between the k-points, spin-polarised): 4.1 min on 16 vCPUs (Intel Xeon).", "r²SCAN+U+rVV10 single point with independent-particle optics (20 atoms, 108 k-points, 1 k-point for the optics, 46 empty bands, spin-polarised): 2.0 min on 16 vCPUs (Intel Xeon).", "Together these used 2.1 vCPU-hours."]}}